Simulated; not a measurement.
{"formula": "Mg2Sn3O8", "space_group": "P6_3mc", "property": "Seebeck coefficient against doping and temperature", "of": {"carriers": "electrons"}, "method": {"name": "Boltzmann equation at a constant relaxation time, on r²SCAN's bands with spin–orbit coupling", "program": "The DFT code and BoltzTraP2 26.3.1", "known_error": "In our only tests with gaps over 1 eV in r²SCAN, on three oxides and TiCoSb, whose gaps reach 2.2 eV, it fell short of all 14 measured coefficients, typically by a third. Our checks add no k-points between the lines that a note describes, so a value can occasionally be off by several times what they show, above all where many bands cross near an edge, as in a supercell."}, "notes": ["Each mass is that of one parabolic band with as many electrons and the same conductivity or Seebeck coefficient.", "The values without an axis are for grains of all orientations side by side.", "While one sign of carrier conducts, the coefficient depends on how the relaxation time changes with energy, and not on its length. The second set of values has scattering in proportion to the density of states, which in doped crystals missed measurements by more, nearly always falling short, and sometimes had the wrong sign.", "The highest power factor is sought among the dopings of 10¹⁷ to 10²¹ per cm³ that give the coefficient the carriers' own sign, and leave the Fermi level within 0.5 eV of the gap.", "Doping only moves the Fermi level in the static crystal's bands, which is crude at 10²¹ per cm³. Phonon drag and polarons are left out, and whether the crystal can be so doped or so heated isn't calculated.", "The remaining notes are on the crystal's structure and ground state.", "The gap in r²SCAN is typically 20 to 30% too narrow, by our tests."], "caution": "Some of these results are doubtful; see the notes after them.", "values": {"net_doping_per_cm3": [1e+18, 1e+19, 1e+20, 1e+21], "seebeck_coefficient_microvolt_per_K": {"300 K": [-342, -159, -44, null], "600 K": [-433, -240, -85, null], "900 K": [-487, -292, -121, null]}, "seebeck_coefficient_with_scattering_by_density_of_states_microvolt_per_K": {"300 K": [-297, -121, -25, null], "600 K": [-384, -194, -53, null], "900 K": [-436, -242, -79, null]}, "seebeck_coefficient_by_axis_microvolt_per_K": {"a": {"300 K": [-343, -159, -44, null], "600 K": [-433, -240, -86, null], "900 K": [-487, -292, -121, null]}, "c": {"300 K": [-342, -158, -43, null], "600 K": [-432, -239, -84, null], "900 K": [-485, -290, -119, null]}}, "conductivity_over_relaxation_time_1e18_per_ohm_m_s": {"300 K": [0.09, 0.89, 8.2, null], "600 K": [0.087, 0.86, 8.0, null], "900 K": [0.084, 0.83, 7.9, null]}, "conductivity_over_relaxation_time_by_axis_1e18_per_ohm_m_s": {"a": {"300 K": [0.096, 0.95, 8.7, null], "600 K": [0.093, 0.92, 8.6, null], "900 K": [0.09, 0.89, 8.5, null]}, "c": {"300 K": [0.078, 0.77, 7.0, null], "600 K": [0.075, 0.75, 6.9, null], "900 K": [0.072, 0.72, 6.7, null]}}, "fermi_level_above_the_conduction_band_bottom_eV": {"300 K": [-0.04, 0.04, 0.24, null], "600 K": [-0.13, 0.0, 0.23, null], "900 K": [-0.24, -0.06, 0.21, null]}, "conductivity_mass_in_electron_masses": {"300 K": [0.31, 0.32, 0.35, null], "600 K": [0.32, 0.33, 0.35, null], "900 K": [0.34, 0.34, 0.36, null]}, "seebeck_mass_in_electron_masses": {"300 K": [0.31, 0.31, 0.32, null], "600 K": [0.31, 0.31, 0.32, null], "900 K": [0.32, 0.32, 0.33, null]}, "highest_power_factor_over_relaxation_time_1e10_W_per_m_K2_s": {"300 K": 2.3, "600 K": 6.4, "900 K": 12}, "doping_at_that_power_factor_per_cm3": {"300 K": 1e+19, "600 K": 4e+19, "900 K": 8e+19}, "seebeck_coefficient_at_that_power_factor_microvolt_per_K": {"300 K": -133, "600 K": -133, "900 K": -135}, "gap_of_these_bands_eV": 2.89}, "structure": {"cell": {"a": 6.245, "c": 9.33}, "sites": [["Mg", "2b", "1/3", "2/3", 0], ["Mg", "2b", "1/3", "2/3", 0.3733], ["Sn", "6c", 0.1644, 0.8356, 0.6597], ["O", "2a", 0, 0, 0.0455], ["O", "2b", "1/3", "2/3", 0.7798], ["O", "6c", 0.1692, 0.8308, 0.2618], ["O", "6c", 0.4817, 0.5183, 0.5326]], "relaxed_in": "r²SCAN", "starting_structure": "a calculated one from the Materials Project"}, "ground_state": {"method": "r²SCAN", "program": "dft", "energy_above_hull_meV_per_atom": 67, "magnetic_order": "none"}, "notes_on_the_results": {"notes": ["The bands have a gap of 2.89 eV, against a gap of 2.89 eV without spin–orbit coupling.", "Within 0.3 eV of their bottom, the conduction bands have minima at Γ (one valley).", "The sums count the calculated bands' states within 1.2 eV of the band edges, with BoltzTraP2's limit on the Fermi function's argument (fd._FD_XMAX) set to 60. For the second set, our script finds the mean squared velocity at each energy in bins of 0.005 meV, on up to eight randomly shifted k-meshes.", "BoltzTraP2 interpolated the bands from 135 k-points that symmetry leaves distinct, and misses further points near the edges by about 1 meV. The crystal's lattice planes lie up to 9.3 Å apart, so each k-point near a band edge was put on a line of 16 across the zone, at right angles to those planes. As a check, the sums were repeated with lines of half as many, and with a Fourier series that is smoother from one line to the next, each time with other random shifts. That changes the given tables of Seebeck coefficients and conductivities by 2% or less, with a coefficient's size taken as at least 86 μV/K and at most 500.", "A null Seebeck coefficient at one doping is where the Fermi level would lie over 0.5 eV beyond the gap, which wasn't calculated.", "The remaining notes are on the crystal's structure and ground state.", "Learned potentials relaxed some other structures of this formula and put them higher, and DFT didn't calculate them, so one may still be lower."]}, "run_times": {"this_property": ["r²SCAN+SOC single point with band energies, 3 runs (26 atoms, 48 k-points): from 18 s (bands at 13 k-points) to 44 s (bands at 49 k-points) on 16 vCPUs, summing to 88 s.", "r²SCAN+SOC single point with band energies (26 atoms, 48 k-points, bands at 86 k-points): 2.0 min on 16 vCPUs (Intel Xeon).", "BoltzTraP2, band interpolation and Boltzmann transport, 3 runs (26 atoms, 48 bands): from 33 s (99 irreducible k-points) to 36 s (135 irreducible k-points) on 4 vCPUs (AMD EPYC), summing to 1.7 min.", "BoltzTraP2, band interpolation and search for valleys (26 atoms, 48 bands, 55 irreducible k-points): 3 s on 4 vCPUs (AMD EPYC).", "Together these used 63 vCPU-minutes."]}}